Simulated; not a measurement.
{"formula": "Ca2NiCu3Sb4", "space_group": "P-4m2", "property": "orbital make-up of the electronic states", "method": {"name": "r²SCAN, with Löwdin's projections of the states", "program": "our DFT code", "known_error": "In our tests on 61 crystals, our DFT code and VASP agreed within 0.05 eV on a centre and 1 point on a share nine times in ten, but another choice of orbitals often changes a share by 10 to 60% of itself, and typically moves a centre by 0.1 eV, or by 0.3 for an early metal's d and 0.7 for a metal's p."}, "notes": ["Our DFT code projects the states on free atoms' orbitals, made orthogonal by Löwdin's method, and our own script averages over energy, so counts and shares are approximate.", "A shell's centre is the mean energy of the middle 80% of its filled states, over all its element's atoms, and its marks are the means around their 10% and 90% points. Its count includes its share of the bonds, so a formally empty shell has one too.", "Energies are from the Fermi level, and states are counted down to −12 eV, or −17 for Sb 5s and Sb 5p. A shell may have gaps between its marks, so its centre is a mean and needn't be a level. Weight in a distant band can pull a mark far out, and the centre too.", "Densities of states are of both spins, and are converged to about 5%, except beside narrow peaks and in dips. Those at the Fermi level are averaged over about 0.1 eV, so beside a steep edge they take in its tail.", "The rest of the states lies in shells that aren't named, such as most elements' outer s, or in no orbital, as between the atoms. Most metals' empty p shells aren't projected on, so their neighbours' counts and shares take in part of that weight.", "The empty d shell of Ca is projected on for the shares, and not for the counts.", "The d shell of Ca is wide enough to take in part of the neighbours' states, so its weight at the Fermi level can be too high.", "These states are calculated without spin–orbit coupling, which would split Sb 5p."], "values": {"filled_shells": {"Ni 3d": {"electrons_per_atom": 9.0, "centre_eV": -1.49, "lower_mark_eV": -2.8, "upper_mark_eV": -0.6}, "Cu 3d": {"electrons_per_atom": 9.8, "centre_eV": -3.51, "lower_mark_eV": -4.4, "upper_mark_eV": -2.4}, "Sb 5s": {"electrons_per_atom": 1.7, "centre_eV": -9.84, "lower_mark_eV": -11.8, "upper_mark_eV": -3.9}, "Sb 5p": {"electrons_per_atom": 4.0, "centre_eV": -3.57, "lower_mark_eV": -6.2, "upper_mark_eV": -0.9}}, "states_at_the_fermi_level_per_eV_per_atom": 0.39, "mean_states_per_eV_per_atom_in_ranges_from_the_fermi_level": {"−1.5 to 0 eV": 0.66, "−0.3 to 0 eV": 0.39, "0 to 0.3 eV": 0.35, "0 to 1.5 eV": 0.22}, "shares_at_the_fermi_level_percent": {"Sb 5p": 44, "Ni 3d": 22, "Ca 3d": 12, "Cu 3d": 9, "Sb 5s": 4, "the rest": 10}, "states_at_the_fermi_level_per_eV_per_atom_of_its_element": {"Ca 3d": 0.22, "Ni 3d": 0.86, "Cu 3d": 0.11, "Sb 5s": 0.034, "Sb 5p": 0.43}}, "structure": {"cell": {"a": 4.455, "c": 10.631}, "sites": [["Ca", "2g", 0, 0.5, 0.2275], ["Ni", "1a", 0, 0, 0], ["Cu", "1b", 0.5, 0.5, 0], ["Cu", "2g", 0, 0.5, 0.6374], ["Sb", "1c", 0.5, 0.5, 0.5], ["Sb", "1d", 0, 0, 0.5], ["Sb", "2g", 0, 0.5, 0.8744]], "relaxed_in": "r²SCAN", "starting_structure": "a calculated one from the Alexandria database"}, "ground_state": {"method": "r²SCAN", "program": "our DFT code", "energy_above_hull_meV_per_atom": 105, "magnetic_order": "none"}, "notes_on_the_results": {"notes": ["Within 1.5 eV of the Fermi level the density of states, per eV and atom and averaged over about 0.1 eV, is highest (1.00) at −1.45 eV. Within 1.5 eV of the Fermi level it is lowest (0.14) at +0.90 eV."]}, "run_times": {"this_property": ["Our DFT code, r²SCAN single point with density of states, 2 runs (10 atoms, 256 k-points, 1,575-point k-mesh for the density of states): 69 to 70 s each on 16 vCPUs (Intel Xeon).", "Of these, the runs added for the analysis of the shells (methods run: r²SCAN) used 18 vCPU-minutes.", "Of these, the runs added for the analysis of the Fermi level (methods run: r²SCAN) used 19 vCPU-minutes.", "A calculation may also rest on runs that weren't added for it."]}}